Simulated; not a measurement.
{"fragment": "Cl", "formula": "Cl", "covered_by": "O*, 15 in the cell, or 12.1 a nm²", "face": "tetragonal WSi₂(112)", "about": "Part of a network of reactions for the thermal atomic layer deposition of WSi2 on itself. The slab was cut from the crystal at rev-vdW-DF2's lattice (a = 3.226, c = 7.858 Å), and is 8.4 Å thick, with its lowest 57% of atoms held and Si outermost. In rev-vdW-DF2 it had the lowest surface energy of 19 endings of 9 low-index faces that aren't polar, each in its smallest cell, at chemical potentials midway between those of the film's equilibria with its two neighbouring solids. In rev-vdW-DF2's tests of this slab with Cl, CO and an adatom, a finer k-mesh than the energies' moved an energy of adsorption by up to 0.005 eV (0.3%), a wider cell (where the site was the same) by 0.04 eV (2.4%), and more held layers by 0.09 eV (5.5%), where the percentages are of those energies' mean size. Its outer atoms shift off their symmetric places, in patterns that lie within 0.02 eV a cell of one another. The film is taken to be this form of the crystal, though it may grow in another, or be amorphous.", "method": "Plane-wave PAW DFT in our DFT code. rev-vdW-DF2 made the structures and vibrations, from starts that learned potentials proposed, and r²SCAN+rVV10, optB88-vdW and RPBE are single points on those structures. optB88-vdW is close kin to rev-vdW-DF2, so their agreement shows little. RPBE has no dispersion, so it binds large fragments too weakly, to the slab and to each other. A star marks what is adsorbed. Energies are electronic, with no zero-point energy unless they say so. PET-MAD ran with D3 dispersion. The slab is W24Si60, with its lowest 48 atoms held, in a cell of 1.24 nm² by 25 Å, with a dipole correction. Its k-mesh is 2×2 shifted for structures and 3×3 for energies, which are extrapolated from a Gaussian smearing of 0.2 eV. Each energy had a search for lower electronic states. rev-vdW-DF2's also tested for a magnet, and the other methods have spin only where it found one. In a bond or a structure the slab's atoms are marked (s) and the layer's (l), and z is from the slab's highest atom under the layer alone. Atoms count as bonded within 1.22 times the sum of their covalent radii plus 0.1 Å, and hollows of different stacking aren't told apart. Wavenumbers are with the slab held still, so by the reduced mass the stretch of a bond to one of its atoms is too low, by up to about half where that atom is much the lighter. The layer is held still too, so the stretch of a heavy atom's bond to one of its light atoms can be several times too low. The layer's copies are spectators, and whatever the equation names is added to them. Every structure has that same count, which stay whole on the slab but are arranged anew, and its energy is taken against the layer alone, as its own search arranged it, which needn't be the lowest way. What is added can squeeze the spectators into the rest of a small cell, which can cost more than on a wide face at this coverage. Only a metal atom that is added, bare or in a complex, may bond to spectators, and not if one of its ligands is their like. Any other bond to one counts as another species, and so as another step. Whether such a layer would form, or last at a process's temperature, isn't tested here.", "the_layer_alone_in_rev-vdW-DF2": {"copies_by_their_bonds": {"O to 2 Si": 9, "O to 2 Si and 1 W": 6}, "copies_under_a_slab_atom": 3, "it_rebuilds_the_face": "It moves atoms of the slab by up to about 1.4 Å."}, "known_errors": ["Against 9 binding energies of H, O and small molecules on Ru, Rh and Ir, derived from measurements, the mean absolute error was 0.33 eV (29% of the mean size) in rev-vdW-DF2, 0.49 (43%) in r²SCAN+rVV10, 0.33 (29%) in optB88-vdW and 0.29 (25%) in RPBE. In rev-vdW-DF2, all of them were too strong. RPBE's error is mostly that of NH₃ and two alkanes, which it binds too weakly or not at all. In rev-vdW-DF2, 7 differences between them of over 0.2 eV (0.61 on average) were 25% off, and 100% had the right sign. So rev-vdW-DF2 missed our pass mark (0.2 eV and 25%, with differences under 50% off and 85% right in sign). Trends between faces are barely tested. No measured case had a halogen, a precursor or a large ligand, or was on Mo or a compound.", "That check is of clean faces. Among spectators only two values were checked, water's binding among O on Ru and CO's barrier to burning among O on Rh (with 0.44 of a layer, against the measured 0.5), and the mean absolute error was 0.18 eV (20% of the mean size) in rev-vdW-DF2, 0.33 (37%) in r²SCAN+rVV10, 0.18 (21%) in optB88-vdW and 0.27 (30%) in RPBE. These are too few for a pass.", "A lower arrangement may exist. A fragment that is no step's reactant has seldom had such a start.", "Of 161 random states and tops on covered faces, a search twice as long from another seed found one lower by over 0.1 eV for 29 (18%), by 1.12 eV at most, and only a higher one for 25. It found one for 1 of the 2 that had none.", "In 14 random cases with no spin in the narrower cells, VASP's r²SCAN+rVV10 gave the saddles' heights over their two ends within 0.008 eV of this program's on average (1.0% of their mean size), and 0.04 eV at worst."], "search": "The learned potential PET-MAD relaxed 124 starts, and then 96 changes to the lowest. Some were set aside, as one of the slab's atoms left its site (6 starts). Another learned potential relaxed the lowest again. DFT relaxed 3 of the proposed structures.", "reaction": "Cl(g) → Cl*", "its_energy_eV": {"covered": {"rev-vdW-DF2": -3.47, "r²SCAN+rVV10": -3.74, "optB88-vdW": -3.51, "RPBE": -2.96, "range": "0.78 eV, 23% of their mean size (0.27 eV without RPBE)", "signs": "agree"}, "clean": {"rev-vdW-DF2": -3.82, "r²SCAN+rVV10": -3.93, "optB88-vdW": -3.8, "RPBE": -3.49}}, "rise_from_the_clean_face_eV": {"rev-vdW-DF2": 0.35, "r²SCAN+rVV10": 0.19, "optB88-vdW": 0.29, "RPBE": 0.53, "range": "0.34 eV, 100% of their mean size (0.16 eV without RPBE)", "signs": "agree"}, "in_rev-vdW-DF2": {"bonded": "Cl to 1 Si", "bonded_on_the_clean_face": "Cl to 1 Si", "bonds_to_the_slab_Å": {"Cl1–Si(s)": [2.03]}, "bader_charge_e": -0.73, "work_function_eV": {"the_layer_alone": 5.66, "with_it": 5.35}, "to_the_nearest_spectators_Å": ["Cl1–O(l) 2.93", "Cl1–O(l) 2.96", "Cl1–O(l) 3.11"], "structure_Å": "Cl1 0.00 0.00 2.65; Si(s) -0.62 -0.42 0.76; O(l) -2.10 -1.08 0.91; O(l) 0.64 -1.26 0.05; O(l) 1.32 2.15 0.84"}, "notes_on_the_results": {"doubts": ["Cl*, with the layer, moves an atom of the slab by about 2.02 Å, so it doesn't simply lie on the face as that was cut."]}, "run_times": ["a search for a fragment's layers with the learned potential PET-MAD (113 atoms): 4,256 s on 16 vCPUs (AMD EPYC).", "anneals by molecular dynamics, and relaxations with a learned potential, and not DFT (99 atoms): 131 s on one shared H100.", "relaxations with a learned potential, and not DFT, 2 runs (99 to 100 atoms): 2 s each on one shared H100.", "rev-vdW-DF2 relaxation of a slab in our DFT code, 6 runs (99 to 100 atoms): 96 to 155 s each on 16 vCPUs (AMD EPYC, Intel Xeon).", "rev-vdW-DF2 single point on a slab in our DFT code, with a search for lower electronic states, 3 runs (99 to 100 atoms): 31 to 345 s each on 16 vCPUs (AMD EPYC, Intel Xeon).", "a search for a fragment's poses with the learned potential PET-MAD (85 atoms): 104 s on 16 vCPUs (AMD EPYC).", "a search for a fragment's poses among spectators with the learned potential PET-MAD (100 atoms): 917 s on 16 vCPUs (AMD EPYC).", "r²SCAN+rVV10 single point on a slab in our DFT code, with a search for lower electronic states, 2 runs (99 to 100 atoms): 160 to 634 s each on 16 vCPUs (AMD EPYC, Intel Xeon).", "optB88-vdW single point on a slab in our DFT code, with a search for lower electronic states, 2 runs (99 to 100 atoms): 53 to 111 s each on 16 vCPUs (AMD EPYC, Intel Xeon).", "RPBE single point on a slab in our DFT code, with a search for lower electronic states, 2 runs (99 to 100 atoms): 29 to 61 s each on 16 vCPUs (AMD EPYC).", "rev-vdW-DF2 force constants of an adsorbate by finite differences in our DFT code (100 atoms): 350 s on 16 vCPUs (Intel Xeon)."]}